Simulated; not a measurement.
{"formula": "Sc6MgRu5", "space_group": "Immm", "property": "plasma frequency and Fermi velocity", "method": {"name": "r²SCAN", "program": "The DFT code and BoltzTraP2 26.3.1", "known_error": "In our tests on 28 metals, its plasma frequencies missed the measured ones by 13% in the median and were mostly too high, most of all in the magnets Fe and FeSn, at 1.7 and 2.6 times the measured."}, "notes": ["BoltzTraP2 interpolated the bands from 438 irreducible k-points. The sums over the Fermi surface are at 300 K, without spin–orbit coupling. The plasma frequency is Drude's, unscreened. All electrons are taken to have one mean free path λ, which isn't calculated. Correlations that make electrons heavier are left out."], "structure": {"cell": {"a": 4.6, "b": 6.529, "c": 13.612}, "sites": [["Sc", "4g", 0, 0.2708, 0], ["Sc", "8l", 0, 0.2389, 0.3257], ["Mg", "2b", 0, 0.5, 0.5], ["Ru", "2c", 0.5, 0.5, 0], ["Ru", "4i", 0, 0, 0.1605], ["Ru", "4j", 0.5, 0, 0.3325]], "relaxed_in": "r²SCAN", "starting_structure": "a calculated one from the Alexandria database"}, "values": {"plasma_frequency_eV": 4.24, "rms_fermi_velocity_1e5_m_per_s": 4.55, "resistivity_times_mean_free_path_1e-16_ohm_m2": 13.6, "lowest_plasma_frequency_eV": 4.07, "highest_plasma_frequency_eV": 4.38, "resistivity_times_mean_free_path_along_best_axis_1e-16_ohm_m2": 13.0, "resistivity_times_mean_free_path_along_worst_axis_1e-16_ohm_m2": 14.1}, "ground_state": {"method": "r²SCAN", "program": "dft", "energy_above_hull_meV_per_atom": 11, "magnetic_order": "none"}, "notes_on_the_results": {"notes": ["The plasma frequency is 4.38 eV along b, 4.27 along a and 4.07 along c, with a root mean square of 4.24. On their own k-mesh, these sums have 0.57 states per eV and atom at the Fermi level.", "The resistivity times λ is 13.0 × 10⁻¹⁶ Ω m² along a, 13.8 along b and 14.1 along c, with a harmonic mean of 13.6."]}, "run_times": {"this_property": ["r²SCAN single point with band energies, 5 runs (12 atoms, 240 k-points): from 13 s (bands at 66 k-points) to 26 s (bands at 320 k-points) on 16 vCPUs (AMD EPYC), summing to 95 s.", "BoltzTraP2, band interpolation and Boltzmann transport, 3 runs (12 atoms): from 3 s (7 bands, 66 irreducible k-points) to 5 s (8 bands, 438 irreducible k-points) on 4 vCPUs (Intel Xeon), summing to 12 s.", "Together these used 26 vCPU-minutes."]}}